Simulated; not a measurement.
{"formula": "Sr6Au2N", "space_group": "P2_1/c", "property": "Mössbauer parameters", "of": {"nucleus": "197Au"}, "method": {"name": "r²SCAN", "program": "dft", "known_error": "Those of linear gold(I) were 11 to 38% too small, and those of square-planar gold(III) up to 1.9 mm/s off, most of all where the measured one is near zero."}, "notes": ["Spin–orbit coupling is left out, which can move the gradients at and beside Au. In our tests it moved some heavy elements' by next to nothing, and Bi's in Bi₂Se₃ by over half.", "The line was fitted to shifts from −1.47 to +2.45 mm/s, so one outside that range may be further off."], "structure": {"cell": {"a": 7.289, "b": 8.057, "c": 12.506, "beta": 124.14}, "sites": [["Sr", "4e", 0.1138, 0.0351, 0.2342], ["Sr", "4e", 0.2128, 0.7109, 0.0593], ["Sr", "4e", 0.3533, 0.1615, 0.0566], ["Au", "4e", 0.2907, 0.1017, 0.7528], ["N", "2a", 0, 0, 0]], "relaxed_in": "r²SCAN", "starting_structure": "a calculated one from the Alexandria database"}, "values": {"sites": {"Au": {"isomer_shift_mm_per_s": null, "quadrupole_splitting_mm_per_s": 1.35, "Vzz_1e21_V_per_m2": 12.5, "asymmetry": 0.32, "Vzz_axis": "at 17° to its shortest bond (to Sr)"}}}, "ground_state": {"method": "r²SCAN", "program": "dft", "energy_above_hull_meV_per_atom": 7, "magnetic_order": "none"}, "notes_on_the_results": {"notes": ["The parameters are for atoms at rest. Velocities are for the γ ray of 77.3 keV. The splitting has the sign of eQVzz, for the ground level's tabulated quadrupole moment Q of +547 mb (Stone, IAEA, INDC(NDS)-0833, 2021).", "At Au the isomer shift comes out as +6.95 mm/s.", "By Löwdin's projections in the DFT code, Au's d orbitals hold 9.69 electrons, and dxy + dx²−y² − (dxz + dyz)/2 − dz² is +0.01, with z along the axis of Vzz. These counts move charge from anions to cations, so they compare only between sites with like neighbours, and to about 0.03 electron. A positive imbalance makes Vzz more positive, but uneven p orbitals, which aren't counted, often outweigh it.", "The isomer shift is against a source in Pt, from the density at the nucleus by a straight line that is fitted to the measured shifts of 12 sites. It misses those by nearly a fifth of their range, so the shift isn't given as a value."]}, "run_times": {"this_property": ["r²SCAN single point with electric field gradients (18 atoms, 288 k-points): 36 s on 16 vCPUs (Intel Xeon).", "r²SCAN single point with electric field gradients on a coarser k-mesh as a check (18 atoms, 144 k-points): 95 s on 4 vCPUs (Intel Xeon).", "r²SCAN single point (18 atoms, 144 k-points): 32 s on 16 vCPUs (AMD EPYC).", "Together these used 24 vCPU-minutes."]}}